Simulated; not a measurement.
{"material": "Bi on BAs(110)", "family": "semiconductors under one contact", "design": {"semiconductor": "BAs", "face": "(110)", "contact": "Bi"}, "name": "Bi on BAs(110)", "semiconductor": "BAs", "semiconductor_face": "(110)", "contact": "Bi", "contact_structure": "arsenic type", "contact_space_group": "R-3m", "spin": "none, so any magnetic order is left out", "terminating_element": null, "segregated_element": null, "method": "Periodic cells of alternating semiconductor and contact, each with two interfaces and its own orientation of the contact, which takes the strain. The learned potential PET-MAD chose each cell's endings and arrangement. Our DFT code then relaxed all but the semiconductor's middle in r²SCAN (PAW, 480 eV). A barrier joins r²SCAN's Fermi level to the bulk's HSE06 band edges through the electrostatic potential in that middle, with spin–orbit coupling in the valence edge. It and the interface energy are means of the cell's two interfaces. The interface energy is against the bulk semiconductor and the strained contact, whose strain energy is the learned potential's, at the chemical potentials given, which are in the middle of any range that is left free, and against the pure element for any added atoms. That with no reservoir has each cell at the potentials that favour it least, of those that the two crystals allow. A relaxation has settled once its forces are under 0.12 eV/Å and the next step promises under 0.03 eV, or once they are under 0.35 eV/Å and two steps have gained under 0.03 eV.", "check_against_measurements": {"summary": "The calculated electron barriers were compared with 84 published values, for cleanly laid metals and a few silicides on 16 semiconductors, and their difference between two semiconductors under one contact was 0.42 eV off (root mean square), or 0.38 eV without two partly finished cases. Diamond, SiC, GaN and ZnO were then set aside, as their barriers had been 0.6 to 1.2 eV off in separate checks of changing the contact, and on the other eleven it was 0.30 eV off, against 0.58 eV for predicting none, with barriers that were 0.16 eV too low on average, and nearly 0.4 eV on ZnS, ZnTe and CdTe. The difference between two contacts on one III–V crystal was worse than predicting none, and so was that between two nitrides or other such compounds on Si or Ge. On Ge, counting a later comparison, six of the seven contacts that were calculated under 0.35 eV measure 0.49 to 0.60. The ordered alloys, InAs, GaSb, AlSb, AlP, BP, BAs, BeTe, CdSe, the polar faces of CdS, compound contacts on any of these but Si and Ge, hole barriers, interface energies and the effect of changing the face are unchecked.", "properties": {"electron barrier": {"bar": "missed, with an error in a change of 0.42 eV, against a bar of 0.40 and 1.50 for predicting no change, once two partly finished cases are counted", "least_change_taken_as_resolved": "0.45 eV"}}, "failed": {"a barrier's change between two contacts on one III–V crystal": "an error in a change of 0.22 eV, against a bar of 0.40 and 0.17 for predicting no change", "a barrier's change between two nitrides or other such compounds on Si or Ge": "an error in a change of 0.36 eV, against a bar of 0.40 and 0.26 for predicting no change"}}, "notes": ["arsenic's chemical potential is against its layers as r²SCAN relaxed them, which lie much further apart than in grey arsenic", "every interface is clean and at 0 K; the search lets the outer 3 to 4 Å of each crystal mix, which for a reactive metal can take up most or all of the contact, as that may be only 11 Å thick", "the search is short and can miss the lowest arrangement, and the barriers have no image lowering or band bending", "the k-mesh is shifted to leave out the zone's centre, so states at a band's very edge aren't sampled; a negative barrier means that the Fermi level lies in the band, and its size is rough", "VASP supplied the band edges' small steps from the k-mesh to the true extrema, and the spin–orbit shift"], "caution": "Some of these results are doubtful; see the notes after them.", "electron_barrier_eV": 1.43, "hole_barrier_eV": 0.34, "hse06_band_gap_eV": 1.76, "interface_energy_J_per_m2": 1.16, "interface_energy_with_no_reservoir_J_per_m2": 1.2, "values_are": "means over the cells", "cells_without_a_result": 0, "barrier_standard_error_eV": 0.2, "barrier_standard_error_is": "from these cells' scatter", "chemical_potentials_against_the_elements_eV": {"B": -0.1, "As": -0.1, "Bi": 0.0}, "cells": [{"contact_face": "(11-20)", "contact_strains_percent": [5.6, -5.6], "area_angstrom2": 64.8, "formula": "As44B41Bi24", "electron_barrier_eV": 1.23, "hole_barrier_eV": 0.53, "interface_energy_J_per_m2": 1.04, "rough_electron_barriers_at_the_semiconductors_upper_and_lower_faces_from_the_field_in_its_middle_eV": [1.02, 1.43], "depth_of_the_deepest_atom_whose_bonding_differs_from_the_bulks_angstrom": 3.4, "k_mesh": [4, 4, 1], "largest_force_eV_per_angstrom": 0.042, "relaxation_settled": true, "thickest_mixed_layer_angstrom": 0.0, "contact_atoms": 24, "contact_atoms_over_3.6_angstrom_from_the_semiconductors": 16, "structure_from_the_learned_potential": {"lattice_angstrom": [[6.769, 4.786, 0.0], [-6.769, 4.786, 0.0], [1.644, -2.722, 32.354]], "species": ["Bi", "Bi", "Bi", "Bi", "Bi", "Bi", "Bi", "Bi", "As", "As", "B", "As", "As", "B", "B", "As", "B", "B", "B", "B", "As", "As", "As", "B", "As", "B", "As", "B", "As", "B", "As", "B", "As", "B", "As", "B", "As", "B", "As", "B", "As", "B", "As", "B", "As", "B", "As", "B", "As", "B", "As", "B", "As", "B", "As", "B", "As", "B", "As", "B", "As", "B", "As", "B", "As", "B", "As", "B", "As", "B", "As", "B", "As", "B", "As", "B", "As", "B", "As", "As", "As", "B", "B", "B", "B", "As", "As", "B", "B", "As", "As", "As", "As", "Bi", "Bi", "Bi", "Bi", "Bi", "Bi", "Bi", "Bi", "Bi", "Bi", "Bi", "Bi", "Bi", "Bi", "Bi", "Bi"], "cartesian_positions_angstrom": [[0.047, 0.719, -13.04], [3.758, 5.617, -12.956], [-3.008, 5.59, -13.091], [0.024, 5.489, -13.0], [-3.386, 3.743, -10.633], [0.245, 7.976, -10.292], [-0.192, 3.144, -10.258], [3.385, 4.498, -9.389], [-1.404, 1.344, -8.536], [1.408, 6.139, -8.547], [-3.38, 4.93, -8.523], [-1.693, 6.074, -8.517], [1.696, 1.282, -8.494], [-6.645, 4.778, -8.395], [-0.119, 4.781, -8.399], [-3.384, 3.62, -6.857], [-1.686, 2.412, -6.768], [1.691, 7.196, -6.771], [-1.672, 7.166, -6.758], [1.675, 2.387, -6.752], [3.388, 3.539, -6.737], [0.001, 8.387, -6.729], [0.001, 3.609, -6.727], [-3.385, 4.775, -5.099], [1.7, 5.988, -5.084], [-0.002, 0.01, -5.057], [-1.692, 5.978, -5.069], [0.003, 4.799, -5.054], [-1.697, 1.203, -5.083], [3.386, 4.799, -5.087], [-5.078, 5.978, -5.068], [-1.692, 7.18, -3.384], [-3.384, 3.59, -3.384], [1.692, 2.393, -3.384], [0.0, 8.376, -3.384], [1.692, 7.18, -3.384], [0.0, 3.59, -3.384], [-1.692, 2.393, -3.384], [3.384, 3.59, -3.384], [-6.769, 4.786, -1.692], [-1.692, 5.983, -1.692], [3.384, 4.786, -1.692], [-5.077, 5.983, -1.692], [-3.384, 4.786, -1.692], [1.692, 5.983, -1.692], [0.0, 4.786, -1.692], [-1.692, 1.197, -1.692], [1.692, 2.393, 0.0], [0.0, 8.376, 0.0], [-1.692, 2.393, 0.0], [3.384, 3.59, 0.0], [-1.692, 7.18, 0.0], [-3.384, 3.59, 0.0], [1.692, 7.18, 0.0], [0.0, 3.59, 0.0], [3.384, 4.786, 1.692], [-5.077, 5.983, 1.692], [0.0, 4.786, 1.692], [-1.692, 1.197, 1.692], [-6.769, 4.786, 1.692], [-1.692, 5.983, 1.692], [-3.384, 4.786, 1.692], [1.692, 5.983, 1.692], [-1.692, 2.393, 3.384], [3.384, 3.59, 3.384], [1.692, 7.18, 3.384], [0.0, 3.59, 3.384], [1.692, 2.393, 3.384], [0.0, 8.376, 3.384], [-1.692, 7.18, 3.384], [-3.384, 3.59, 3.384], [-0.002, 4.792, 5.095], [-1.696, 1.192, 5.073], [-3.386, 4.8, 5.046], [1.692, 5.98, 5.075], [3.382, 4.8, 5.046], [-5.076, 5.979, 5.075], [-0.002, 0.005, 5.096], [-1.696, 5.98, 5.074], [-3.389, 3.622, 6.721], [3.38, 3.622, 6.72], [-1.706, 2.399, 6.746], [1.697, 7.187, 6.75], [1.698, 2.399, 6.749], [-1.706, 7.187, 6.748], [-0.004, 3.556, 6.78], [-0.004, 8.346, 6.785], [-3.39, 4.786, 8.41], [3.379, 4.787, 8.409], [1.887, 1.388, 8.558], [1.886, 6.174, 8.556], [-1.897, 1.39, 8.551], [-1.896, 6.175, 8.552], [-0.004, 4.499, 9.484], [-0.008, 9.294, 9.5], [-3.38, 3.13, 10.256], [3.388, 3.135, 10.251], [1.809, 0.405, 12.773], [1.83, 5.218, 12.767], [-1.867, 5.2, 12.765], [4.906, 5.258, 12.782], [-1.544, 7.592, 14.77], [-1.545, 2.865, 14.763], [1.526, 7.621, 14.75], [1.528, 2.85, 14.732], [-4.77, 5.224, 17.35], [1.981, 5.153, 17.376], [-1.752, 5.457, 17.311], [5.042, 5.216, 17.364]]}, "structure_relaxed_in_r2scan": {"lattice_angstrom": [[6.769, 4.786, 0.0], [-6.769, 4.786, 0.0], [1.665, -2.759, 32.29]], "species": ["Bi", "Bi", "Bi", "Bi", "Bi", "Bi", "Bi", "Bi", "As", "As", "B", "As", "As", "B", "B", "As", "B", "B", "B", "B", "As", "As", "As", "B", "As", "B", "As", "B", "As", "B", "As", "B", "As", "B", "As", "B", "As", "B", "As", "B", "As", "B", "As", "B", "As", "B", "As", "B", "As", "B", "As", "B", "As", "B", "As", "B", "As", "B", "As", "B", "As", "B", "As", "B", "As", "B", "As", "B", "As", "B", "As", "B", "As", "B", "As", "B", "As", "B", "As", "As", "As", "B", "B", "B", "B", "As", "As", "B", "B", "As", "As", "As", "As", "Bi", "Bi", "Bi", "Bi", "Bi", "Bi", "Bi", "Bi", "Bi", "Bi", "Bi", "Bi", "Bi", "Bi", "Bi", "Bi"], "cartesian_positions_angstrom": [[0.047, 0.753, -13.07], [3.732, 5.666, -12.973], [-3.091, 5.612, -13.045], [-0.022, 5.496, -13.011], [-3.376, 3.757, -10.589], [0.285, 8.001, -10.271], [-0.206, 3.158, -10.225], [3.392, 4.47, -9.399], [-1.411, 1.313, -8.542], [1.419, 6.105, -8.552], [-3.373, 4.928, -8.496], [-1.698, 6.078, -8.503], [1.706, 1.282, -8.485], [-6.636, 4.772, -8.403], [-0.123, 4.776, -8.402], [-3.383, 3.611, -6.851], [-1.684, 2.399, -6.775], [1.69, 7.182, -6.778], [-1.672, 7.172, -6.745], [1.677, 2.39, -6.739], [3.388, 3.539, -6.732], [0.007, 8.385, -6.731], [-0.001, 3.605, -6.728], [-3.383, 4.772, -5.098], [1.697, 5.987, -5.086], [0.003, 0.01, -5.056], [-1.694, 5.979, -5.068], [-0.001, 4.799, -5.054], [-1.695, 1.2, -5.085], [3.386, 4.802, -5.087], [-5.073, 5.977, -5.066], [-1.692, 7.18, -3.384], [-3.384, 3.59, -3.384], [1.692, 2.393, -3.384], [0.0, 8.376, -3.384], [1.692, 7.18, -3.384], [0.0, 3.59, -3.384], [-1.692, 2.393, -3.384], [3.384, 3.59, -3.384], [-6.769, 4.786, -1.692], [-1.692, 5.983, -1.692], [3.384, 4.786, -1.692], [-5.077, 5.983, -1.692], [-3.384, 4.786, -1.692], [1.692, 5.983, -1.692], [0.0, 4.786, -1.692], [-1.692, 1.197, -1.692], [1.692, 2.393, 0.0], [0.0, 8.376, 0.0], [-1.692, 2.393, 0.0], [3.384, 3.59, 0.0], [-1.692, 7.18, 0.0], [-3.384, 3.59, 0.0], [1.692, 7.18, 0.0], [0.0, 3.59, 0.0], [3.384, 4.786, 1.692], [-5.077, 5.983, 1.692], [0.0, 4.786, 1.692], [-1.692, 1.197, 1.692], [-6.769, 4.786, 1.692], [-1.692, 5.983, 1.692], [-3.384, 4.786, 1.692], [1.692, 5.983, 1.692], [-1.692, 2.393, 3.384], [3.384, 3.59, 3.384], [1.692, 7.18, 3.384], [0.0, 3.59, 3.384], [1.692, 2.393, 3.384], [0.0, 8.376, 3.384], [-1.692, 7.18, 3.384], [-3.384, 3.59, 3.384], [-0.002, 4.791, 5.097], [-1.694, 1.195, 5.075], [-3.387, 4.799, 5.051], [1.688, 5.982, 5.075], [3.382, 4.799, 5.048], [-5.079, 5.982, 5.078], [-0.002, 0.006, 5.099], [-1.693, 5.981, 5.076], [-3.39, 3.616, 6.729], [3.381, 3.618, 6.728], [-1.705, 2.396, 6.751], [1.692, 7.185, 6.753], [1.696, 2.397, 6.757], [-1.701, 7.186, 6.752], [-0.005, 3.564, 6.785], [-0.004, 8.358, 6.79], [-3.388, 4.785, 8.414], [3.379, 4.792, 8.404], [1.88, 1.374, 8.559], [1.876, 6.166, 8.554], [-1.887, 1.377, 8.55], [-1.885, 6.158, 8.547], [-0.009, 4.483, 9.517], [-0.008, 9.268, 9.53], [-3.395, 3.177, 10.253], [3.396, 3.176, 10.234], [1.836, 0.406, 12.749], [1.863, 5.227, 12.752], [-1.839, 5.212, 12.748], [4.945, 5.286, 12.763], [-1.541, 7.594, 14.739], [-1.53, 2.851, 14.698], [1.558, 7.616, 14.691], [1.569, 2.84, 14.667], [-4.785, 5.219, 17.3], [1.927, 5.124, 17.35], [-1.721, 5.492, 17.273], [5.029, 5.237, 17.345]]}}, {"contact_face": "(01-12)", "contact_strains_percent": [3.6, -6.0], "area_angstrom2": 64.8, "formula": "As49B46Bi33", "electron_barrier_eV": 1.62, "hole_barrier_eV": 0.14, "interface_energy_J_per_m2": 1.29, "rough_electron_barriers_at_the_semiconductors_upper_and_lower_faces_from_the_field_in_its_middle_eV": [1.69, 1.56], "k_mesh": [4, 4, 1], "largest_force_eV_per_angstrom": 0.088, "relaxation_settled": true, "thickest_mixed_layer_angstrom": 0.2, "contact_atoms": 33, "contact_atoms_over_3.6_angstrom_from_the_semiconductors": 24, "structure_from_the_learned_potential": {"lattice_angstrom": [[-6.769, 0.0, 0.0], [-3.384, -9.573, 0.0], [2.763, 1.748, 39.774]], "species": ["Bi", "Bi", "Bi", "Bi", "Bi", "As", "Bi", "Bi", "B", "As", "As", "B", "As", "B", "As", "B", "As", "B", "As", "B", "B", "As", "As", "B", "B", "As", "B", "As", "B", "As", "B", "As", "B", "As", "B", "As", "B", "As", "B", "As", "B", "As", "B", "As", "B", "As", "B", "As", "B", "As", "B", "As", "B", "As", "B", "As", "B", "As", "B", "As", "B", "As", "B", "As", "B", "As", "B", "As", "B", "As", "B", "As", "B", "As", "B", "As", "B", "As", "B", "As", "B", "As", "B", "As", "B", "As", "B", "As", "As", "As", "B", "B", "B", "B", "As", "As", "As", "B", "As", "As", "B", "As", "Bi", "Bi", "Bi", "Bi", "Bi", "Bi", "Bi", "Bi", "Bi", "Bi", "Bi", "Bi", "Bi", "Bi", "Bi", "Bi", "Bi", "Bi", "Bi", "Bi", "Bi", "Bi", "Bi", "Bi", "Bi", "Bi"], "cartesian_positions_angstrom": [[-2.956, -7.913, -11.977], [-6.763, -3.988, -12.776], [-6.76, -8.419, -12.595], [-3.718, -3.724, -12.554], [-3.643, -1.153, -10.53], [-3.559, -5.576, -10.463], [-0.649, -1.601, -10.327], [-6.194, -6.374, -10.172], [-3.326, -4.703, -8.537], [-8.522, -8.336, -8.573], [-1.552, -3.582, -8.485], [-3.469, -9.533, -8.448], [-5.017, -3.483, -8.522], [-6.628, -4.744, -8.34], [-5.188, -8.358, -8.411], [-6.868, -9.526, -8.366], [-3.367, -5.962, -6.837], [-8.477, -7.191, -6.809], [-6.778, -1.179, -6.769], [-1.671, -2.402, -6.765], [-5.074, -2.388, -6.767], [-3.386, -1.216, -6.766], [-6.767, -5.992, -6.732], [-5.076, -7.159, -6.742], [-6.777, -4.783, -5.057], [-8.458, -8.367, -5.092], [-3.387, -4.784, -5.102], [-5.06, -8.369, -5.067], [-3.374, 0.004, -5.078], [-5.084, -3.585, -5.081], [-6.76, 0.005, -5.069], [-1.696, -3.588, -5.073], [-5.077, -2.393, -3.384], [-6.769, -5.983, -3.384], [-1.692, -2.393, -3.384], [-3.384, -5.983, -3.384], [-5.077, -7.18, -3.384], [-3.384, -1.197, -3.384], [-8.461, -7.18, -3.384], [-6.769, -1.197, -3.384], [-3.384, 0.0, -1.692], [-5.077, -3.59, -1.692], [-6.769, 0.0, -1.692], [-1.692, -3.59, -1.692], [-3.384, -4.786, -1.692], [-5.077, -8.376, -1.692], [-6.769, -4.786, -1.692], [-8.461, -8.376, -1.692], [-5.077, -7.18, 0.0], [-3.384, -1.197, 0.0], [-8.461, -7.18, 0.0], [-6.769, -1.197, 0.0], [-1.692, -2.393, 0.0], [-3.384, -5.983, 0.0], [-5.077, -2.393, 0.0], [-6.769, -5.983, 0.0], [-3.384, -4.786, 1.692], [-5.077, -8.376, 1.692], [-6.769, -4.786, 1.692], [-8.461, -8.376, 1.692], [-6.769, 0.0, 1.692], [-1.692, -3.59, 1.692], [-3.384, 0.0, 1.692], [-5.077, -3.59, 1.692], [-1.692, -2.393, 3.384], [-3.384, -5.983, 3.384], [-5.077, -2.393, 3.384], [-6.769, -5.983, 3.384], [-8.461, -7.18, 3.384], [-6.769, -1.197, 3.384], [-5.077, -7.18, 3.384], [-3.384, -1.197, 3.384], [-6.771, -0.003, 5.078], [-1.694, -3.587, 5.087], [-3.378, -0.011, 5.079], [-5.088, -3.577, 5.08], [-6.777, -4.78, 5.063], [-8.461, -8.377, 5.088], [-3.39, -4.786, 5.094], [-5.071, -8.383, 5.053], [-5.087, -7.18, 6.715], [-6.77, -5.992, 6.728], [-5.096, -2.366, 6.761], [-3.381, -1.215, 6.776], [-8.467, -7.196, 6.796], [-6.793, -1.159, 6.804], [-1.67, -2.429, 6.811], [-3.385, -5.983, 6.799], [-5.047, -3.563, 8.433], [-5.193, -8.323, 8.408], [-6.838, -9.561, 8.429], [-6.624, -4.906, 8.473], [-3.4, -9.476, 8.509], [-3.38, -4.774, 8.516], [-1.614, -3.676, 8.544], [-8.473, -8.288, 8.555], [-6.04, -6.424, 9.952], [-5.067, -2.369, 10.127], [-3.384, -1.188, 10.117], [-6.762, -1.173, 10.163], [-1.681, -2.37, 10.179], [-3.631, -5.836, 10.296], [-4.968, -3.946, 11.973], [-1.679, -3.858, 12.094], [-6.889, -8.997, 12.338], [-3.21, -9.0, 12.324], [-3.227, -1.891, 14.125], [-6.903, -1.822, 14.21], [-7.164, -6.494, 14.756], [-3.278, -5.849, 15.174], [-3.722, -7.641, 17.696], [-6.958, -4.379, 18.024], [-3.661, -1.18, 17.488], [-6.688, -1.175, 17.341], [-6.772, -7.49, 17.568], [-3.243, -4.291, 17.907], [-7.214, -1.116, 20.715], [-7.273, -7.517, 21.158], [-3.79, -4.292, 21.275], [-6.829, -4.282, 21.057], [-3.487, -1.097, 20.609], [-3.534, -7.419, 20.973], [-7.319, -4.501, 25.176], [-4.042, -1.226, 24.097], [-4.051, -7.848, 24.164], [-7.086, -7.656, 24.198], [-3.605, -4.442, 24.624], [-7.071, -1.316, 23.826]]}, "structure_relaxed_in_r2scan": {"lattice_angstrom": [[-6.769, 0.0, 0.0], [-3.384, -9.573, 0.0], [3.009, 1.875, 40.118]], "species": ["Bi", "Bi", "Bi", "Bi", "Bi", "As", "Bi", "Bi", "B", "As", "As", "B", "As", "B", "As", "B", "As", "B", "As", "B", "B", "As", "As", "B", "B", "As", "B", "As", "B", "As", "B", "As", "B", "As", "B", "As", "B", "As", "B", "As", "B", "As", "B", "As", "B", "As", "B", "As", "B", "As", "B", "As", "B", "As", "B", "As", "B", "As", "B", "As", "B", "As", "B", "As", "B", "As", "B", "As", "B", "As", "B", "As", "B", "As", "B", "As", "B", "As", "B", "As", "B", "As", "B", "As", "B", "As", "B", "As", "As", "As", "B", "B", "B", "B", "As", "As", "As", "B", "As", "As", "B", "As", "Bi", "Bi", "Bi", "Bi", "Bi", "Bi", "Bi", "Bi", "Bi", "Bi", "Bi", "Bi", "Bi", "Bi", "Bi", "Bi", "Bi", "Bi", "Bi", "Bi", "Bi", "Bi", "Bi", "Bi", "Bi", "Bi"], "cartesian_positions_angstrom": [[-3.174, -8.243, -12.159], [-6.815, -3.864, -12.815], [-6.857, -8.492, -12.425], [-3.426, -3.914, -12.589], [-3.895, -1.414, -10.324], [-3.465, -5.759, -10.42], [-0.697, -1.547, -10.314], [-6.204, -6.227, -10.263], [-3.291, -4.759, -8.519], [-8.562, -8.325, -8.566], [-1.554, -3.6, -8.478], [-3.509, -9.533, -8.463], [-4.946, -3.533, -8.456], [-6.631, -4.741, -8.388], [-5.23, -8.368, -8.461], [-6.925, -9.54, -8.386], [-3.372, -5.993, -6.814], [-8.48, -7.195, -6.802], [-6.788, -1.183, -6.782], [-1.68, -2.404, -6.757], [-5.07, -2.376, -6.739], [-3.388, -1.202, -6.753], [-6.764, -5.988, -6.75], [-5.095, -7.178, -6.766], [-6.778, -4.783, -5.066], [-8.458, -8.37, -5.089], [-3.393, -4.794, -5.1], [-5.068, -8.374, -5.074], [-3.378, 0.007, -5.069], [-5.083, -3.594, -5.072], [-6.764, 0.004, -5.077], [-1.704, -3.598, -5.074], [-5.077, -2.393, -3.384], [-6.769, -5.983, -3.384], [-1.692, -2.393, -3.384], [-3.384, -5.983, -3.384], [-5.077, -7.18, -3.384], [-3.384, -1.197, -3.384], [-8.461, -7.18, -3.384], [-6.769, -1.197, -3.384], [-3.384, 0.0, -1.692], [-5.077, -3.59, -1.692], [-6.769, 0.0, -1.692], [-1.692, -3.59, -1.692], [-3.384, -4.786, -1.692], [-5.077, -8.376, -1.692], [-6.769, -4.786, -1.692], [-8.461, -8.376, -1.692], [-5.077, -7.18, 0.0], [-3.384, -1.197, 0.0], [-8.461, -7.18, 0.0], [-6.769, -1.197, 0.0], [-1.692, -2.393, 0.0], [-3.384, -5.983, 0.0], [-5.077, -2.393, 0.0], [-6.769, -5.983, 0.0], [-3.384, -4.786, 1.692], [-5.077, -8.376, 1.692], [-6.769, -4.786, 1.692], [-8.461, -8.376, 1.692], [-6.769, 0.0, 1.692], [-1.692, -3.59, 1.692], [-3.384, 0.0, 1.692], [-5.077, -3.59, 1.692], [-1.692, -2.393, 3.384], [-3.384, -5.983, 3.384], [-5.077, -2.393, 3.384], [-6.769, -5.983, 3.384], [-8.461, -7.18, 3.384], [-6.769, -1.197, 3.384], [-5.077, -7.18, 3.384], [-3.384, -1.197, 3.384], [-6.769, 0.0, 5.08], [-1.688, -3.594, 5.08], [-3.377, -0.005, 5.082], [-5.083, -3.583, 5.074], [-6.77, -4.782, 5.065], [-8.46, -8.378, 5.09], [-3.386, -4.783, 5.092], [-5.07, -8.385, 5.055], [-5.08, -7.188, 6.723], [-6.756, -5.993, 6.728], [-5.089, -2.37, 6.759], [-3.374, -1.224, 6.773], [-8.454, -7.193, 6.797], [-6.789, -1.173, 6.792], [-1.666, -2.437, 6.804], [-3.378, -5.993, 6.787], [-5.04, -3.568, 8.43], [-5.177, -8.345, 8.413], [-6.824, -9.57, 8.442], [-6.617, -4.908, 8.48], [-3.396, -9.491, 8.5], [-3.372, -4.779, 8.505], [-1.613, -3.682, 8.524], [-8.474, -8.293, 8.558], [-6.045, -6.423, 9.952], [-5.055, -2.369, 10.137], [-3.353, -1.224, 10.132], [-6.757, -1.189, 10.153], [-1.635, -2.415, 10.192], [-3.604, -5.901, 10.249], [-4.942, -3.948, 11.937], [-1.453, -3.986, 12.019], [-6.904, -9.049, 12.293], [-3.474, -9.042, 12.316], [-3.665, -1.9, 14.232], [-7.168, -1.908, 14.19], [-7.07, -5.588, 15.513], [-3.744, -5.556, 15.473], [-3.826, -7.281, 18.066], [-7.228, -3.981, 18.236], [-3.964, -0.885, 17.353], [-7.09, -0.968, 17.396], [-7.031, -7.407, 18.034], [-3.669, -4.103, 18.276], [-7.219, -0.709, 20.746], [-7.211, -7.188, 21.669], [-3.857, -3.875, 21.688], [-6.938, -3.997, 21.649], [-3.635, -0.836, 20.708], [-3.62, -7.218, 21.553], [-7.229, -4.491, 25.484], [-3.829, -1.346, 24.054], [-3.781, -7.945, 24.667], [-7.051, -7.85, 24.765], [-3.701, -4.523, 25.342], [-7.039, -1.45, 23.896]]}}], "notes_on_the_results": {"notes": ["in cells 1 and 2 the two interfaces together are rich in the semiconductor's anions, as the search could choose among a face's endings and add atoms; a real contact with fewer to draw on could have another barrier", "at hole barriers under 0.23 eV the Fermi level is inside r²SCAN's own valence band, whose holes may hold the barrier up"]}, "run_times": ["structure search with the learned potential PET-MAD, 2 runs (109 to 128 atoms): 477 to 660 s each on 16 vCPUs (AMD EPYC).", "r²SCAN relaxation in our DFT code, 2 runs (109 to 128 atoms): 109 to 689 s each on 16 vCPUs (Intel Xeon).", "r²SCAN single point in our DFT code (109 atoms): 472 s on 16 vCPUs (Intel Xeon).", "r²SCAN single point in our DFT code (128 atoms): 171 s on 16 vCPUs (Intel Xeon)."]}